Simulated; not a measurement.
{"formula": "MnPdAuIn", "space_group": "F-43m", "property": "plasma frequency and Fermi velocity", "method": {"name": "r²SCAN", "program": "The DFT code and BoltzTraP2 26.3.1", "known_error": "In our tests on 28 metals, its plasma frequencies missed the measured ones by 13% in the median and were mostly too high, most of all in the magnets Fe and FeSn, at 1.7 and 2.6 times the measured."}, "notes": ["BoltzTraP2 interpolated the bands from 104 irreducible k-points. The sums over the Fermi surface are at 300 K, without spin–orbit coupling. The plasma frequency is Drude's, unscreened. All electrons are taken to have one mean free path λ, which isn't calculated. Correlations that make electrons heavier are left out.", "These are the figures of the magnetic order that is given, and can change much with that order.", "The remaining notes are on the crystal's structure and ground state.", "r²SCAN can give a metal moments that are too large, or that the real one lacks, and can choose the wrong order."], "structure": {"cell": {"a": 6.485}, "sites": [["Mn", "4a", 0, 0, 0], ["Pd", "4c", 0.25, 0.25, 0.25], ["Au", "4d", 0.75, 0.75, 0.75], ["In", "4b", 0.5, 0.5, 0.5]], "relaxed_in": "r²SCAN", "starting_structure": "a calculated one from the Alexandria database"}, "values": {"plasma_frequency_eV": 7.35, "rms_fermi_velocity_1e5_m_per_s": 9.9, "resistivity_times_mean_free_path_1e-16_ohm_m2": 9.43, "spin_polarisation_of_current_percent": 30}, "ground_state": {"method": "r²SCAN", "program": "dft", "energy_above_hull_meV_per_atom": 49, "magnetic_order": "ferromagnetic"}, "notes_on_the_results": {"notes": ["The mean plasma frequency is 5.92 eV for the majority spin and 4.35 eV for the minority spin, which add in squares. In these sums the two spins have 0.15 and 0.21 states per eV and atom, with root-mean-square velocities of 12.4 and 7.65 × 10⁵ m/s. With one relaxation time, the current's spin polarisation is 30%, in favour of the majority spin."]}, "run_times": {"this_property": ["r²SCAN single point with band energies, 2 runs (4 atoms, 16×16×16 k-mesh, spin-polarised): 18 s (bands at 47 k-points) and 21 s (bands at 104 k-points) on 4 vCPUs (AMD EPYC).", "r²SCAN single point with band energies (4 atoms, 16×16×16 k-mesh, bands at 320 k-points, spin-polarised): 11 s on 16 vCPUs (AMD EPYC).", "BoltzTraP2, band interpolation and Boltzmann transport, 2 runs (4 atoms, 7 bands): 15 s (47 irreducible k-points) and 16 s (104 irreducible k-points) on 4 vCPUs (AMD EPYC).", "Together these used 7.6 vCPU-minutes."]}}